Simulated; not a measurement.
{"material": "amorphous Al₃₈Ca₃₄Si₂₈ oxide", "family": "silicate glasses and oxynitrides", "design": {"base": "Al", "second": "Si", "second_percent": 28, "third": "Ca", "third_percent": 34, "fourth": null, "fourth_percent": 0, "nitrogen": 0}, "nominal_atomic_percent": {"Al": 15.38, "Ca": 13.77, "O": 59.51, "Si": 11.34}, "method": "One cell of this glass, which learned potentials quenched from the melt and DFT then relaxed. One cell's values scatter about the glass's. Springs kept the hot anions from pairing. So fast a quench leaves more disorder than a real glass has, and the composition may really crystallise or unmix. VASP then calculated the cells in r²SCAN+rVV10 at one k-point, without spin. A cell counts as relaxed if no force is over 0.15 eV/Å. A learned potential proposes how the ions follow a strain or a field, and directions in which it slides are pinned. That can leave one cell's modulus a fifth too high. The moduli are Voigt's averages, an upper bound. Neighbours are counted within 1.32 times the cation's usual distance to its three nearest anions, and their means are over the cations. The mean bond length averages each kind of bond's median. The formation energy is from the elements' crystals and molecules, whose runs had their own cutoff and k-meshes, with no correction. The electrons' responses are plain r²SCAN's. The spectrum is of independent electrons on a finer mesh, with the empty bands raised by HSE06's shift. Tauc's line is fitted where α is 30,000 to 200,000 per cm, and no gap is given where it ends well below the cells' lowest transitions. The index is at 633 nm, from ε∞ in a finite field, with that spectrum's dispersion.", "check_against_measurements": {"summary": "Against measurements on dense films and bulk glasses of oxides and oxynitrides, this method's mean error, and its root-mean-square error in a change, were: density 1% low and 5% (45 cases); Young's modulus 18% low and 21% (29 cases); index 1% high and 3% (34 cases); dielectric constant κ 3% low and 37% (76 cases); Tauc gap 13% low and 23% (31 cases, and 1 with no value). Over amorphous materials of all sorts, they were 1% high and 2% for 50 bond lengths, and 1% high and 13% for 53 coordination numbers. No formation energy or thermal conductivity was compared.", "properties": {"density": {"bar": "met", "least_change_taken_as_resolved": "12%"}, "Young's modulus": {"bar": "missed, with an error in a change of 21% (23% among films), against a bar of 11% and 64% for predicting no change", "least_change_taken_as_resolved": "26%"}, "refractive index": {"bar": "missed, with an error in a change of 4.1% among films, against a bar of 3.5% and 19% for predicting no change", "least_change_taken_as_resolved": "7%"}, "dielectric constant κ": {"bar": "missed, with an error in a change of 37% (45% among films), against a bar of 15% and 90% for predicting no change", "least_change_taken_as_resolved": "45%"}, "Tauc gap": {"bar": "missed, with an error in a change of 23%, against a bar of 9% and 39% for predicting no change", "least_change_taken_as_resolved": "26%"}, "mean bond length": {"bar": "missed, with an error in a change of 2.7% among films, against a bar of 2% and 22% for predicting no change", "least_change_taken_as_resolved": "4%"}, "mean coordination number": {"bar": "missed, with an error in a change of 13% (15% among films), against a bar of 10% and 69% for predicting no change", "least_change_taken_as_resolved": "17%"}}}, "atoms_in_the_cell": {"Al": 16, "Ca": 14, "O": 60, "Si": 11}, "density_g_per_cm3": 2.803, "youngs_modulus_gpa": 85.915, "mean_coordination": 4.756, "mean_bond_length_angstrom": 2.001, "formation_energy_ev_per_atom": -3.226, "bulk_modulus_gpa": 62.227, "shear_modulus_gpa": 33.828, "failures": [], "structure_from_the_learned_potential": {"cubic_cell_side_angstrom": 11.037, "positions_angstrom": {"Al": [[5.323, 0.513, 3.953], [8.448, 8.472, 6.046], [0.412, 1.297, 6.799], [3.822, 1.463, 0.378], [5.253, 1.231, 6.375], [5.495, 9.919, 1.266], [0.063, 4.338, 0.05], [0.651, 4.541, 7.937], [6.7, 6.298, 5.479], [9.48, 5.57, 5.869], [2.067, 2.615, 8.92], [10.269, 2.989, 4.415], [7.626, 2.778, 2.834], [8.125, 10.896, 10.605], [0.148, 8.619, 10.392], [7.112, 5.83, 2.581]], "Ca": [[1.047, 7.693, 6.866], [2.756, 10.639, 8.976], [5.398, 8.713, 4.661], [8.209, 4.893, 8.595], [8.468, 0.652, 5.793], [4.854, 5.042, 10.501], [6.484, 8.119, 8.735], [2.594, 2.846, 5.277], [8.028, 10.803, 2.79], [2.549, 9.65, 2.599], [9.404, 7.822, 3.3], [1.148, 5.545, 3.454], [4.781, 3.441, 2.869], [0.0, 1.294, 10.328]], "O": [[3.768, 0.568, 7.031], [4.09, 7.959, 2.885], [1.87, 5.829, 8.029], [5.805, 10.1, 3.0], [4.633, 2.022, 4.884], [4.992, 6.383, 5.111], [1.523, 7.598, 10.541], [6.926, 4.282, 3.342], [7.153, 10.181, 0.789], [0.549, 10.093, 0.248], [3.659, 4.716, 6.488], [10.192, 4.764, 4.484], [5.125, 8.342, 0.517], [4.012, 10.907, 1.169], [3.656, 10.477, 4.549], [0.235, 2.867, 1.014], [2.223, 6.644, 5.24], [7.643, 6.676, 9.937], [9.445, 0.44, 0.838], [9.671, 5.203, 10.561], [8.964, 2.051, 3.682], [8.447, 6.368, 1.568], [6.825, 10.33, 9.159], [3.228, 4.671, 3.951], [6.83, 7.805, 6.418], [1.127, 1.059, 8.407], [3.374, 3.889, 8.99], [8.767, 8.968, 7.695], [0.587, 3.661, 9.52], [1.332, 7.609, 2.227], [7.195, 1.442, 10.234], [9.747, 7.898, 10.984], [1.014, 5.387, 1.037], [8.43, 9.609, 4.746], [10.172, 9.709, 2.609], [0.847, 2.921, 3.576], [6.712, 3.962, 9.913], [6.213, 0.09, 5.463], [9.445, 10.881, 9.412], [9.761, 7.309, 5.588], [6.358, 1.583, 2.961], [7.796, 5.219, 6.287], [1.434, 3.145, 7.189], [3.349, 6.384, 0.841], [2.415, 9.467, 6.8], [2.855, 2.331, 1.908], [10.316, 10.895, 6.919], [7.857, 3.032, 1.121], [5.612, 5.96, 1.669], [7.321, 6.925, 3.93], [1.607, 0.746, 5.587], [10.217, 2.262, 5.993], [0.825, 0.635, 2.173], [4.553, 6.221, 8.585], [6.288, 1.585, 7.736], [0.173, 9.067, 8.685], [5.18, 2.741, 0.565], [4.667, 0.742, 9.775], [10.226, 5.232, 7.418], [2.394, 1.66, 10.393]], "Si": [[3.414, 5.233, 8.035], [8.837, 6.56, 11.024], [3.533, 5.717, 5.163], [6.748, 2.841, 11.037], [4.576, 7.231, 1.562], [1.25, 2.233, 2.133], [6.118, 0.74, 9.111], [9.934, 9.963, 8.171], [2.826, 10.759, 5.946], [10.708, 10.681, 1.506], [1.759, 6.824, 0.883]]}}, "structure_relaxed_by_dft": {"cubic_cell_side_angstrom": 11.025, "positions_angstrom": {"Al": [[5.317, 0.515, 3.941], [8.44, 8.46, 6.049], [0.42, 1.312, 6.789], [3.818, 1.456, 0.384], [5.256, 1.25, 6.367], [5.495, 9.905, 1.267], [0.059, 4.327, 0.048], [0.644, 4.529, 7.929], [6.68, 6.285, 5.475], [9.46, 5.553, 5.86], [2.071, 2.609, 8.917], [10.25, 2.982, 4.404], [7.615, 2.771, 2.828], [8.12, 10.883, 10.592], [0.156, 8.607, 10.373], [7.112, 5.818, 2.584]], "Ca": [[1.033, 7.683, 6.846], [2.738, 10.622, 8.97], [5.423, 8.711, 4.658], [8.184, 4.891, 8.581], [8.469, 0.65, 5.774], [4.853, 5.05, 10.486], [6.47, 8.102, 8.727], [2.592, 2.853, 5.26], [8.023, 10.786, 2.787], [2.546, 9.635, 2.609], [9.392, 7.818, 3.314], [1.141, 5.529, 3.442], [4.773, 3.44, 2.861], [0.008, 1.292, 10.318]], "O": [[3.778, 0.561, 7.026], [4.097, 7.948, 2.899], [1.854, 5.824, 8.016], [5.818, 10.085, 2.999], [4.626, 2.029, 4.874], [4.973, 6.396, 5.117], [1.526, 7.579, 10.522], [6.926, 4.274, 3.357], [7.152, 10.154, 0.784], [0.553, 10.077, 0.248], [3.642, 4.718, 6.476], [10.165, 4.756, 4.466], [5.122, 8.328, 0.521], [4.014, 10.895, 1.189], [3.67, 10.477, 4.535], [0.231, 2.859, 1.015], [2.194, 6.636, 5.222], [7.622, 6.659, 9.93], [9.434, 0.438, 0.842], [9.655, 5.195, 10.551], [8.952, 2.038, 3.671], [8.437, 6.374, 1.571], [6.815, 10.316, 9.137], [3.223, 4.672, 3.936], [6.824, 7.792, 6.419], [1.129, 1.057, 8.397], [3.37, 3.889, 8.98], [8.768, 8.952, 7.693], [0.588, 3.653, 9.51], [1.34, 7.6, 2.226], [7.178, 1.434, 10.234], [9.732, 7.897, 10.951], [1.007, 5.377, 1.036], [8.431, 9.597, 4.747], [10.169, 9.69, 2.614], [0.839, 2.922, 3.574], [6.695, 3.957, 9.892], [6.219, 0.11, 5.452], [9.44, 10.873, 9.404], [9.745, 7.291, 5.593], [6.341, 1.582, 2.936], [7.775, 5.202, 6.276], [1.433, 3.133, 7.177], [3.35, 6.371, 0.847], [2.417, 9.45, 6.779], [2.856, 2.325, 1.914], [10.311, 10.894, 6.905], [7.846, 3.048, 1.119], [5.61, 5.94, 1.674], [7.303, 6.925, 3.93], [1.615, 0.752, 5.576], [10.205, 2.269, 5.986], [0.828, 0.63, 2.178], [4.539, 6.235, 8.573], [6.273, 1.602, 7.739], [0.191, 9.07, 8.67], [5.167, 2.736, 0.56], [4.652, 0.727, 9.773], [10.205, 5.213, 7.406], [2.389, 1.653, 10.39]], "Si": [[3.402, 5.238, 8.025], [8.825, 6.555, 11.011], [3.519, 5.72, 5.149], [6.735, 2.841, 11.022], [4.577, 7.214, 1.573], [1.25, 2.229, 2.133], [6.103, 0.737, 9.103], [9.931, 9.96, 8.157], [2.833, 10.749, 5.934], [10.699, 10.664, 1.508], [1.761, 6.811, 0.881]]}}, "run_times": ["melt and quench on the learned potential PET-MAD-S 1.6 (with VASP's single points, to correct its pressure), 6 runs (96 to 104 atoms): 3,024 to 3,681 s each on 4 vCPUs (Intel Xeon).", "r²SCAN+rVV10 relaxation in VASP, 6 runs (96 to 104 atoms): 297 to 1,062 s each on 16 vCPUs (AMD EPYC, Intel Xeon).", "r²SCAN response to a field in VASP, 4 runs (96 to 104 atoms): 676 to 2,021 s each on 16 vCPUs (AMD EPYC, Intel Xeon).", "r²SCAN+rVV10 force constants in VASP, 4 runs (96 to 104 atoms): 304 to 639 s each on 16 vCPUs (AMD EPYC, Intel Xeon).", "r²SCAN+rVV10 elastic constants in VASP, 6 runs (96 to 104 atoms): 616 to 1,332 s each on 16 vCPUs (AMD EPYC, Intel Xeon).", "HSE06 levels in VASP, 4 runs (96 to 104 atoms): 137 to 198 s each on 16 vCPUs (AMD EPYC, Intel Xeon).", "r²SCAN optical spectrum in VASP, 4 runs (96 to 104 atoms): 603 to 1,067 s each on 16 vCPUs (AMD EPYC)."]}